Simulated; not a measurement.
{"formula": "La4YN5", "space_group": "I4", "property": "relaxed structure and formation energy", "method": {"name": "r²SCAN", "program": "dft", "known_error": "On compounds other than oxides and halides in our tests, it missed measured formation enthalpies by 0.06 eV per atom and volumes by 1.6% on average. Its competing phases and elements may have used any of our builds. Put on one zero, their energies agreed within 0.13 meV per atom in nine of ten, but about one magnetic run in fifty ended in another state."}, "notes": ["The hull is built from a list of measured and predicted phases of these elements, in the same method. Most of those were relaxed by a learned potential and then loosely by DFT, which in a few left the potential's cell as it was.", "In our tests the cohesive energies of 22 transition metals missed by 0.4 eV per atom on average, and a compound carries its elements' errors in proportion.", "A label such as N1 counts that element's sites, in the structure's order.", "The formation energy is relative to double hcp La, hcp Y (ferromagnetic in r²SCAN, unlike the real metal; the moments lower that metal by about 40 meV per Y atom) and N₂ molecules.", "Our list of phases has no other structure of this formula, so none was compared."], "caution": "Some of these results are doubtful; see the notes after them.", "values": {"formation_energy_eV_per_atom": -1.586, "energy_above_hull_meV_per_atom": 31, "cohesive_energy_eV_per_atom": 5.96, "band_gap_eV": 0.55, "gap_is_direct": true, "least_direct_gap_eV": 0.55, "density_g_per_cm3": 6.6, "volume_Å3_per_atom": 17.97, "magnetic_order": "none", "dimensions_of_bonding": 3, "is_polar": true, "nearest_neighbours_Å": {"Y–N": 2.29, "La–N": 2.49}, "neighbours": {"La": "6 N at 2.49 to 2.94 Å, 3 Y (1 at 3.63, 1 at 3.71 and 1 at 3.76 Å) and 9 La at 3.63 to 3.76 Å [LaN₆ octahedron, uneven bonds, angles 80 to 97°]", "Y": "6 N (1 at 2.29, 4 at 2.49 and 1 at 3.14 Å) and 12 La (4 at 3.63, 4 at 3.71 and 4 at 3.76 Å) [YN₆ octahedron, uneven bonds, angles 84 to 96°]", "N1": "2 Y at 2.29 and 3.14 Å and 4 La at 2.60 Å", "N2": "5 La at 2.49 to 2.94 Å and 1 Y at 2.49 Å"}, "lowest_mixture_of_other_formulas": [{"formula": "LaN", "space_group": "I4mm", "share_of_atoms": 0.8, "formation_energy_eV_per_atom": -1.531, "structure_is_from": "our own calculations"}, {"formula": "YN", "space_group": "Fm-3m", "share_of_atoms": 0.2, "formation_energy_eV_per_atom": -1.959, "structure_is_from": "the Materials Project"}], "energy_above_that_mixture_meV_per_atom": 31}, "structure": {"cell": {"a": 8.135, "c": 5.432}, "sites": [["La", "8c", 0.1026, 0.2982, 0], ["Y", "2a", 0, 0, 0.4945], ["N", "2a", 0, 0, 0.0728], ["N", "8c", 0.0954, 0.2893, 0.5419]], "relaxed_in": "r²SCAN", "before_relaxation": {"source": "a calculated one from the Alexandria database", "space_group": "I4", "cell": {"a": 8.136, "c": 5.46}, "sites": [["La", "8c", 0.1024, 0.2984, 0], ["Y", "2a", 0, 0, 0.4951], ["N", "2a", 0, 0, 0.0733], ["N", "8c", 0.0959, 0.2905, 0.5441]]}}, "notes_on_the_results": {"notes": ["DFT reaches this structure both by itself and after a learned potential has taken the relaxation's first steps. No distortion of lower symmetry was looked for, except any that an order of spins or orbitals brings, so the crystal may be unstable against one.", "With a gap as narrow as this crystal's, r²SCAN can put the wrong valley lowest, as it does in Ge.", "Through its 6 N, La shares edges with 9 La and 3 Y, and corners with 5 La (La–N–La 162 to 176°) and 1 Y. Through its 6 N, Y shares edges with 12 La, and corners with 4 La and 2 Y (Y–N–Y 180°).", "The LaN in the mixture lies 12 meV per atom below a measured form, which is in space group Fm-3m (COD 1537959).", "No moments survive from a start with parallel spins.", "The band gap is direct, at the zone-boundary point k = (1, 0, 0). Here k is in the reciprocal axes of the conventional cell.", "At its size, the gap in r²SCAN is typically 20 to 40% too narrow, by our tests, and can be under half the real one."]}, "run_times": {"relaxation_and_ground_state": ["The learned potential PET-MAD, first guess at the structure, which DFT may not use (10 atoms): 15 s on 4 vCPUs (Intel Xeon).", "r²SCAN single point, 4 runs (10 atoms): from 11 s (48 k-points, spin-polarised) to 19 s (256 k-points) on 4 vCPUs (AMD EPYC), summing to 59 s.", "r²SCAN relaxation (10 atoms, 256 k-points, 7 steps): 19 s on 16 vCPUs (AMD EPYC).", "r²SCAN relaxation (10 atoms, 45 k-points, 4 steps): 11 s on 4 vCPUs (AMD EPYC).", "r²SCAN single point with band energies (10 atoms, 160 k-points, bands at 107 k-points): 10 s on 16 vCPUs (AMD EPYC).", "r²SCAN single point with band energies (10 atoms, 160 k-points, bands at 14 k-points): 15 s on 4 vCPUs (AMD EPYC).", "Together these used 14 vCPU-minutes."]}}